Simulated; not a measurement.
{"formula": "SrPd3P", "space_group": "P4mm", "property": "optical response and colour of a metal", "method": {"name": "r²SCAN", "program": "dft", "known_error": "In our tests on 21 metals, its reflectance near 633 nm missed the measured one by 4 percentage points in the median, but by 19 to 28 in copper, TiN and AuAl₂, and in an earlier test by 38 in VN."}, "notes": ["The spectrum is that of independent particles, without local fields or spin–orbit coupling. The free electrons' damping isn't calculated, but taken as 0.1 eV. The transitions between bands are smeared by 0.1 eV, and their lifetimes, which would smooth peaks and dips, are left out.", "A reflectance is a flat surface's at normal incidence, and the colour is that of its mirror reflection in daylight. They and ε are means over polarisations. The film is free-standing and has that mean ε, and the sunlight is AM1.5G. The sphere is far smaller than the wavelength, and a value for a range is a mean over photon energy.", "The lowest plasmon is taken as the first energy at which ε₁ rises through zero with an ε₂ under 2, or under 5 if that zero is sharp."], "values": {"unscreened_plasma_energy_of_free_electrons_eV": 3.7, "polarisation_of_plasmon_and_onset": "none, as they are those of the mean ε", "lowest_plasmon_eV": null, "interband_onset_eV": null, "reflectance_percent": {"450 nm": 52, "550 nm": 48, "633 nm": 49, "650 nm": 49}, "permittivity_at_633_nm": {"ε1": 3.5, "ε2": 18}, "interband_ε2": {"0.5 eV": 17, "0.75 eV": 13, "1 eV": 9.6, "1.25 eV": 17, "1.5 eV": 19, "2 eV": 17, "3 eV": 9.6, "5 eV": 3.7}, "colour_CIELAB": {"L*": 75, "a*": 1, "b*": -2, "C*": 2}, "sunlight_absorbed_by_an_opaque_piece_percent": 50, "daylight_through_a_10_nm_film_percent": 27, "width_of_hyperbolic_range_eV": 0.0, "absorption_of_a_small_sphere_in_water_um2_per_um3": {"400 to 700 nm": 18, "700 to 1350 nm": 6.0}, "mean_interband_ε2_from_800_to_2500_nm": 15}, "structure": {"cell": {"a": 4.398, "c": 4.883}, "sites": [["Sr", "1a", 0, 0, 0], ["Pd", "1b", 0.5, 0.5, 0.147], ["Pd", "2c", 0.5, 0, 0.5025], ["P", "1b", 0.5, 0.5, 0.6774]], "relaxed_in": "r²SCAN", "starting_structure": "a calculated one from the Alexandria database"}, "ground_state": {"method": "r²SCAN", "program": "dft", "energy_above_hull_meV_per_atom": 15, "magnetic_order": "none"}, "notes_on_the_results": {"notes": ["The mean ε₁ first rises through zero at 0.89 eV, but with an ε₂ of 12 that is too damped to count as a plasmon. The mean ε has no plasmon up to 24 eV. By axis, the lowest plasmons are: none under 8 eV (a zero at 0.96 eV is too damped) across c and 0.77 eV along c.", "Up to 8 eV, the mean ε₂ of the transitions between bands has local peaks of 19 at 1.5 eV and 4.5 at 6.4 eV. It is already over 1 at 0.3 eV, the lowest energy that is looked at, so no onset is given.", "At 633 nm, depending on the polarisation, it reflects 46% across c and 54% along c, a contrast of 8 points.", "Between 0.5 and 5 eV, a small sphere of it in water absorbs with its most prominent peak at 4.83 eV, where its cross-section for each volume is 73 μm² per μm³ and ε is −0.16 + 3.8i for the polarisation that absorbs most. The sphere's plasmon needs ε₁ near −3.5 and a small ε₂.", "From 2.26 eV to 2.68 eV, ε₁ is negative for one polarisation and positive for another, and that is the widest of several such stretches. But to count as hyperbolic it has to be larger in size than ε₂ in both, and no such range is 0.05 eV wide. Within that stretch it comes nearest at 2.40 eV, where ε is 1.6 + 13i across c and −2.5 + 21i along c.", "The remaining notes are on the crystal's structure and ground state.", "The crystal lies 15 meV per atom above another structure of this formula, one from OQMD in space group I4_1md."]}, "run_times": {"this_property": ["r²SCAN single point with independent-particle optics (5 atoms, 588 k-points, 294-point k-mesh for the optics, 84 bands, k·p interpolation between the k-points): 65 s on 4 vCPUs (Intel Xeon)."]}}